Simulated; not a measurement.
{"formula": "Na3VSiO4(BO3)", "space_group": "P2_1/m", "property": "relaxed structure and formation energy", "method": {"name": "r²SCAN+U (U = 1 eV on V)", "program": "dft", "known_error": "On oxides and halides with a U in our tests, it missed measured formation enthalpies by 0.03 eV per atom and volumes by 1% on average. Its competing phases and elements may have used any of our builds. Put on one zero, their energies agreed within 0.13 meV per atom in nine of ten, but about one magnetic run in fifty ended in another state."}, "notes": ["A learned potential took the relaxation's first steps, and DFT finished it. No distortion of lower symmetry was looked for, except any that an order of spins or orbitals brings, so the crystal may be unstable against one.", "The hull is built from a list of measured and predicted phases of these elements, in the same method. Most of those were relaxed by a learned potential and then loosely by DFT, which in a few left the potential's cell as it was.", "The energies of the metals with a U, and of O₂, F₂ and Cl₂, each have a shift that is fitted to measured formation enthalpies.", "A label such as Na1 counts that element's sites, in the structure's order.", "Its gap is called direct or indirect in the zone of the magnetic cell, which is twice as large as the crystal's primitive cell and folds its bands.", "In our tests on six oxides and oxyhalides of Ti or V with one d electron, the gap in r²SCAN with a U was 0.1 to 0.7 eV too narrow in three, but about 0.8 too wide in the three whose measured gaps are only 0.1 to 0.2 eV.", "r²SCAN+U can choose the wrong magnetic order, or give one to a crystal that really has none.", "A U can give moments to a compound with one d electron that really has none, as it does the metal SrVO₃, and VO₂, whose ions really pair."], "caution": "Some of these results are doubtful; see the notes after them.", "structure": {"cell": {"a": 5.23, "b": 6.535, "c": 8.81, "beta": 91.09}, "sites": [["Na", "2e", 0.2309, 0.25, 0.0849], ["Na", "4f", 0.2545, 0.5049, 0.7458], ["V", "2e", 0.789, 0.25, 0.6614], ["Si", "2e", 0.2803, 0.25, 0.4266], ["B", "2e", 0.734, 0.25, 0.9343], ["O", "2e", 0.1093, 0.25, 0.5804], ["O", "2e", 0.5441, 0.25, 0.8167], ["O", "2e", 0.5804, 0.25, 0.4804], ["O", "2e", 0.6803, 0.25, 0.0814], ["O", "2e", 0.9731, 0.25, 0.8706], ["O", "4f", 0.2113, 0.0522, 0.323]], "relaxed_in": "r²SCAN+U (U = 1 eV on V)", "before_relaxation": {"source": "a calculated one from the Materials Project", "space_group": "P2_1/m", "cell": {"a": 5.344, "b": 6.626, "c": 8.922, "beta": 91.63}, "sites": [["Na", "2e", 0.2352, 0.25, 0.0849], ["Na", "4f", 0.2538, 0.5042, 0.7468], ["V", "2e", 0.7886, 0.25, 0.6617], ["Si", "2e", 0.2773, 0.25, 0.4271], ["B", "2e", 0.7332, 0.25, 0.9345], ["O", "2e", 0.1062, 0.25, 0.5788], ["O", "2e", 0.5443, 0.25, 0.8173], ["O", "2e", 0.5736, 0.25, 0.4829], ["O", "2e", 0.6811, 0.25, 0.0805], ["O", "2e", 0.9695, 0.25, 0.8719], ["O", "4f", 0.2098, 0.053, 0.3227]]}}, "values": {"formation_energy_eV_per_atom": -2.546, "energy_above_hull_meV_per_atom": 40, "band_gap_eV": 1.43, "gap_is_direct": false, "least_direct_gap_eV": 1.52, "density_g_per_cm3": 2.99, "volume_Å3_per_atom": 11.58, "magnetic_order": "antiferromagnetic", "kind_of_order_is_decided_in_this_method": true, "net_moment_μB_per_formula_unit": 0.0, "dimensions_of_bonding": 3, "is_polar": false, "nearest_neighbours_Å": {"B–O": 1.33, "Si–O": 1.62, "V–O": 1.83, "Na–O": 2.23}, "neighbours": {"Na1": "6 O (4 at 2.30 to 2.47 and 2 at 2.88 to 2.90 Å) [2 more O at 3.46 Å]", "Na2": "7 O at 2.23 to 2.89 Å [1 more O at 3.36 Å]", "V": "6 O at 1.83 to 2.06 Å [VO₆ octahedron, uneven bonds, angles 70 to 103°]", "Si": "4 O (2 at 1.62, 1 at 1.63 and 1 at 1.64 Å) [SiO₄ tetrahedron]", "B": "3 O (1 at 1.33, 1 at 1.38 and 1 at 1.42 Å)", "O1": "1 Si at 1.64 Å, 1 V at 1.83 Å (Si–O–V 147°) and 2 Na at 2.33 Å", "O2": "1 B at 1.42 Å, 1 V at 1.89 Å (B–O–V 93°) and 3 Na (2 at 2.33 and 1 at 2.90 Å)", "O3": "1 Si at 1.63 Å, 1 V at 1.91 Å (Si–O–V 141°) and 2 Na at 2.71 Å", "O4": "1 B at 1.33 Å and 4 Na (2 at 2.23, 1 at 2.35 and 1 at 2.88 Å)", "O5": "1 B at 1.38 Å, 1 V at 2.06 Å and 3 Na (1 at 2.30 and 2 at 2.49 Å)", "O6": "1 Si at 1.62 Å, 1 V at 1.98 Å (Si–O–V 139°) and 3 Na (1 at 2.47, 1 at 2.52 and 1 at 2.89 Å)"}, "shortest_distances_of_other_pairs_Å": {"Na–B": 2.9, "Na–Si": 3.02, "Na–V": 3.03, "Na–Na": 3.2, "V–Si": 3.33}, "lowest_mixture_of_other_formulas": [{"formula": "Na2VSiO5", "space_group": "P4/nmm", "share_of_atoms": 0.692, "formation_energy_eV_per_atom": -2.619, "structure_is_by_analogy": true}, {"formula": "NaBO2", "space_group": "R-3c", "share_of_atoms": 0.308, "formation_energy_eV_per_atom": -2.509, "structure_is_from": "the Materials Project"}], "energy_above_that_mixture_meV_per_atom": 40}, "notes_on_the_results": {"notes": ["Through its 6 O, Na1 shares edges with 6 Na, 1 Si and 2 B, and corners with 2 Na (Na–O–Na 179°) and 4 V. Through its 7 O, Na2 shares faces with 1 Na and 1 V, edges with 4 Na, 1 V and 1 Si, and corners with 2 Na, 1 V, 2 Si and 3 B. Through its 6 O, V shares faces with 2 Na, edges with 2 Na and 1 B, and corners with 6 Na and 4 Si. Through its 4 O, Si shares edges with 3 Na, and corners with 4 Na and 4 V. Through its 3 O, B shares edges with 2 Na and 1 V, and corners with 6 Na.", "The formation energy is relative to bcc Na, V's fitted energy, diamond Si, α-rhombohedral B and O₂'s fitted energy.", "No other structure of this formula was found to lie lower.", "Occupations of the d shells' natural orbitals, out of 1 for each spin, with U = 1 eV on V: V, majority 0.99, 0.37, 0.29, 0.21, 0.18 and minority 0.32, 0.28, 0.17, 0.15, 0.11.", "The electrons with a U may settle in several states, and this is the lowest that a search found in this cell."]}, "run_times": {"relaxation_and_ground_state": ["The learned potential PET-OMat, first guess at the structure, which DFT may not use (26 atoms): 12 s on 4 vCPUs (AMD EPYC).", "r²SCAN+U single point, 15 runs (spin-polarised): from 8 s (52 atoms, 12 k-points, light settings) to 91 s (52 atoms, 72 k-points) on 16 vCPUs, summing to 5.7 min.", "r²SCAN+U single point, 5 runs (26 atoms, 24 k-points, light settings): from 11 s to 43 s (spin-polarised) on 4 vCPUs (Intel Xeon), summing to 1.8 min.", "r²SCAN+U search for the lowest filling of the orbitals (26 atoms, 12 k-points, spin-polarised, light settings): 3.7 min on 4 vCPUs (Intel Xeon).", "r²SCAN+U search for the lowest filling of the orbitals (52 atoms, 9 k-points, spin-polarised, light settings): 20 s on 16 vCPUs (Intel Xeon).", "r²SCAN+U relaxation (26 atoms, 36 k-points, spin-polarised, 8 steps): 47 s on 16 vCPUs (Intel Xeon).", "r²SCAN+U single point with band energies, 2 runs (52 atoms, 72 k-points, spin-polarised): 60 s (bands at 39 k-points) and 95 s (bands at 54 k-points) on 16 vCPUs (Intel Xeon).", "Together these used 2.9 vCPU-hours."]}}